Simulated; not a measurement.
{"formula": "Ba2MgSi2O7", "space_group": "P-42_1m", "property": "Seebeck coefficient against doping and temperature", "of": {"carriers": "holes"}, "method": {"name": "Boltzmann equation at a constant relaxation time, on HSE06's bands with spin–orbit coupling, as our own script fitted them to its levels and r²SCAN's", "program": "The DFT code and BoltzTraP2 26.3.1", "known_error": "In our only tests with gaps over 1 eV in r²SCAN, on three oxides and TiCoSb, whose gaps reach 2.2 eV, it fell short of all 14 measured coefficients, typically by a third. Our checks add no k-points between the lines that a note describes, so a value can occasionally be off by several times what they show, above all where many bands cross near an edge, as in a supercell."}, "notes": ["Each mass is that of one parabolic band with as many holes and the same conductivity or Seebeck coefficient.", "The values without an axis are for grains of all orientations side by side.", "While one sign of carrier conducts, the coefficient depends on how the relaxation time changes with energy, and not on its length. The second set of values has scattering in proportion to the density of states, which in doped crystals missed measurements by more, nearly always falling short, and sometimes had the wrong sign.", "Doping only moves the Fermi level in the static crystal's bands, which is crude at 10²¹ per cm³. Phonon drag and polarons are left out, and whether the crystal can be so doped or so heated isn't calculated.", "The remaining notes are on the crystal's structure and ground state.", "The gap in r²SCAN is typically 20 to 30% too narrow, by our tests."], "caution": "Some of these results are doubtful; see the notes after them.", "values": {"net_doping_per_cm3": [1e+18, 1e+19, 1e+20, 1e+21], "seebeck_coefficient_microvolt_per_K": {"300 K": [770, 572, 374, 175], "600 K": [826, 627, 429, 231], "900 K": [864, 665, 467, 269]}, "seebeck_coefficient_with_scattering_by_density_of_states_microvolt_per_K": {"300 K": [747, 548, 351, 157], "600 K": [806, 607, 409, 211], "900 K": [847, 648, 450, 252]}, "seebeck_coefficient_by_axis_microvolt_per_K": {"a": {"300 K": [772, 574, 376, 188], "600 K": [856, 658, 460, 264], "900 K": [897, 699, 500, 303]}, "c": {"300 K": [770, 571, 373, 171], "600 K": [813, 615, 416, 216], "900 K": [847, 648, 450, 251]}}, "conductivity_over_relaxation_time_1e18_per_ohm_m_s": {"300 K": [0.0033, 0.033, 0.32, 3.0], "600 K": [0.0022, 0.022, 0.21, 2.0], "900 K": [0.0016, 0.016, 0.16, 1.5]}, "conductivity_over_relaxation_time_by_axis_1e18_per_ohm_m_s": {"a": {"300 K": [0.0012, 0.012, 0.12, 1.1], "600 K": [0.00093, 0.0093, 0.093, 0.9], "900 K": [0.00079, 0.0079, 0.079, 0.77]}, "c": {"300 K": [0.0074, 0.074, 0.73, 6.8], "600 K": [0.0046, 0.046, 0.46, 4.2], "900 K": [0.0031, 0.031, 0.31, 2.9]}}, "fermi_level_below_the_valence_band_top_eV": {"300 K": [-0.18, -0.12, -0.06, 0.01], "600 K": [-0.41, -0.29, -0.17, -0.05], "900 K": [-0.66, -0.48, -0.3, -0.12]}, "conductivity_mass_in_electron_masses": {"300 K": [8.6, 8.6, 8.7, 9.4], "600 K": [13, 13, 13, 14], "900 K": [18, 18, 18, 19]}, "seebeck_mass_in_electron_masses": {"300 K": [8.5, 8.5, 8.5, 7.7], "600 K": [6.5, 6.5, 6.5, 6.2], "900 K": [5.9, 5.9, 5.8, 5.7]}, "highest_power_factor_over_relaxation_time_1e10_W_per_m_K2_s": {"300 K": 9.2, "600 K": 11, "900 K": 11}, "doping_at_that_power_factor_per_cm3": {"300 K": 9e+20, "600 K": 1e+21, "900 K": 1e+21}, "seebeck_coefficient_at_that_power_factor_microvolt_per_K": {"300 K": 188, "600 K": 231, "900 K": 269}, "gap_of_these_bands_eV": 6.26}, "structure": {"cell": {"a": 8.214, "c": 5.424}, "sites": [["Ba", "4e", 0.1648, 0.6648, 0.4899], ["Mg", "2a", 0, 0, 0], ["Si", "4e", 0.3629, 0.8629, 0.0448], ["O", "2c", 0, 0.5, 0.8616], ["O", "4e", 0.3593, 0.8593, 0.7487], ["O", "8f", 0.0778, 0.1944, 0.8226]], "relaxed_in": "r²SCAN", "starting_structure": "a calculated one from the Materials Project"}, "ground_state": {"method": "r²SCAN", "program": "dft", "energy_above_hull_meV_per_atom": 0, "magnetic_order": "none"}, "notes_on_the_results": {"notes": ["The holes are so heavy that they may hop rather than move in bands, which the calculation assumes.", "The bands are r²SCAN's, corrected by a fit to HSE06's own levels at 36 k-points. Near the edges the fit misses a point that is left out of it by about 2 meV, on average.", "The bands have a gap of 6.26 eV, against a gap of 5.20 eV in r²SCAN with spin–orbit coupling.", "Within 0.3 eV of their top, the valence bands have maxima at R (one valley, with one spin), at Z (one valley, with one spin, 0.01 eV lower), at R (one valley, 0.02 eV lower), at Γ (one valley, with one spin, 0.09 eV lower) and further off at other points. Valleys with a barrier of under 15 meV between them count as one. Where the coupling parts the spins, a valley that is named for a point may lie beside it. Where two bands cross, the interpolation can make the crossing look like a valley.", "The sums count the calculated bands' states within 1.2 eV of the band edges, with BoltzTraP2's limit on the Fermi function's argument (fd._FD_XMAX) set to 60. For the second set, our script finds the mean squared velocity at each energy in bins of 0.005 meV, on up to eight randomly shifted k-meshes.", "BoltzTraP2 interpolated the bands from 202 k-points that symmetry leaves distinct, and misses further points near the edges by about 3 meV. The crystal's lattice planes lie up to 8.2 Å apart, so each k-point near a band edge was put on a line of 20 across the zone, at right angles to those planes. As a check, the sums were repeated with lines of half as many, with other random shifts. That changes the given tables of Seebeck coefficients and conductivities by 3% or less, with a coefficient's size taken as at least 86 μV/K and at most 500.", "The highest power factor is sought among the dopings of 10¹⁷ to 10²¹ per cm³ that give the coefficient the carriers' own sign, and leave the Fermi level within 0.5 eV of the gap. At 600 and 900 K it is still rising at one of those limits."]}, "run_times": {"this_property": ["r²SCAN+SOC single point with band energies, 5 runs (24 atoms, 24 k-points): from 26 s (bands at 6 k-points) to 4.1 min (bands at 84 k-points) on 16 vCPUs, summing to 9.5 min.", "Gaussian-process model of a hybrid's correction to the bands, 3 runs: 1 to 2 s each on 4 vCPUs (AMD EPYC), summing to 5 s.", "HSE06+SOC single point with band energies, 3 runs (24 atoms, 12 k-points, light settings): from 2.8 min (bands at 9 k-points) to 3.7 min (bands at 12 k-points) on 32 vCPUs (AMD EPYC), summing to 9.8 min.", "BoltzTraP2, band interpolation and Boltzmann transport, 2 runs (24 atoms, 40 bands): 24 s (97 irreducible k-points) and 31 s (202 irreducible k-points) on 4 vCPUs (AMD EPYC).", "BoltzTraP2, band interpolation and search for valleys (24 atoms, 40 bands, 41 irreducible k-points): 3 s on 4 vCPUs (AMD EPYC).", "Together these used 7.8 vCPU-hours."]}}